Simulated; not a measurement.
{"formula": "Ho3ReB7", "space_group": "Cmcm", "property": "pair of antisites", "of": {"defect": "Ho and Re on each other's sites", "charge": 0}, "method": {"name": "r²SCAN supercell, relaxed in a fixed cell", "program": "our DFT code", "known_error": "It wasn't checked against measurement; in our tests larger cells changed it by up to 0.52 eV, and may change it by more where the two atoms aren't neighbours or leave their sites."}, "notes": ["Two nearby atoms of unlike elements, from among B, Ho and Re, were exchanged in a ferromagnetic supercell of 66 atoms that repeats every 9.3 Å, and all atoms were relaxed in the fixed cell.", "An element's sites are numbered in the order in which the structure lists them.", "The values leave out spin–orbit coupling.", "The remaining notes are on the crystal's structure and ground state.", "Ho is calculated as trivalent, with its 4f electrons held in the core, so their moment and levels are left out. Its PAW file is pslibrary's, regenerated with an added f projector that was set by agreement with VASP."], "caution": "Some of these results are doubtful; see the notes after them.", "structure": {"cell": {"a": 3.515, "b": 15.692, "c": 9.309}, "sites": [["Ho", "4c", 0, 0.2421, 0.25], ["Ho", "8f", 0, 0.1051, 0.5597], ["Re", "4c", 0, 0.0531, 0.25], ["B", "4c", 0, 0.456, 0.25], ["B", "8f", 0, 0.2727, 0.5342], ["B", "8f", 0, 0.368, 0.6504], ["B", "8f", 0, 0.4797, 0.5955]], "relaxed_in": "r²SCAN", "starting_structure": "a calculated one from the Materials Project"}, "values": {"energy_to_exchange_two_nearby_atoms_eV": 5.1}, "ground_state": {"method": "r²SCAN", "program": "our DFT code", "energy_above_hull_meV_per_atom": 0, "magnetic_order_without_4f_moments": "ferromagnetic", "kind_of_order_is_decided_in_this_method": false}, "notes_on_the_results": {"notes": ["The cheapest pair that stays exchanged is Ho1–Re (2.97 Å), whose exchange takes 5.10 eV.", "The mean distance to the atoms that were nearest to each site goes from 2.66 to 2.57 Å with Re on Ho1's site (10 B) and from 2.33 to 2.45 Å with Ho on Re's site (10 B).", "It changes the crystal's net moment by −1.23 μB. The supercell loses most of its net moment, so a lone defect's effect on the moment may be very different.", "A learned potential (PET-OMat) gave DFT its first guesses, and found no other low minimum by pushing the atoms around this pair, leaving aside any in which it goes back. Also relaxed: Ho2–Re (3.00 Å), 0.66 eV higher; Ho2–Re (3.05 Å), 0.77 eV higher; B3–Re (5.04 Å), 2.85 eV higher; B1–Re (4.98 Å) from its first guess, 3.05 eV higher; B1–Re (4.98 Å) from a pushed guess, 3.15 eV higher; B1–Re (5.49 Å) from a pushed guess, 3.40 eV higher; B4–Re (3.84 Å), 3.94 eV higher; B1–Re (5.49 Å) from its first guess, 4.07 eV higher; B3–Re (5.50 Å), 4.18 eV higher; B4–Ho2 (4.16 Å), 6.10 eV higher. Part of that comparison is only on the relaxation's coarser k-points. B2–Ho1 (2.68 Å), B1–Ho2 (2.67 Å), B3–Ho1 (2.63 Å), B4–Ho2 (2.64 Å), B2–Ho2 (2.74 Å), B1–Re (2.33 Å), B4–Re (2.33 Å), B3–Ho2 (2.66 Å), B3–Re (2.34 Å), B2–Ho2 (2.64 Å), B4–Ho2 (2.66 Å) and B1–Ho1 (3.36 Å) don't count, since on relaxing one of the two atoms goes back to its own site. But the exchange of B3–Ho1 (2.63 Å) then leaves another defect, with an atom of B 1.0 Å from the nearest B site. That takes only about 3.3 eV, on the relaxation's k-points and with no further check, so the crystal may disorder more easily than its swap suggests. Further pairs were relaxed only with that potential, which puts B2–Re (3.82 Å), B2–Re (4.35 Å), B3–Ho1 (4.22 Å) and 10 more higher, though it can misrank them.", "The remaining notes are on the crystal's structure and ground state.", "The magnetic order is undecided, since the lowest states are too close to rank with confidence. DFT often gives a metal weak moments, outside its 4f shells, that the real one lacks, so this one's may not be real. In the real crystal, ordered 4f spins can induce such weak moments, and set their order.", "A further run with spin–orbit coupling ended with markedly other moments than the ground state's, which may or may not be the coupling's doing."]}, "run_times": {"this_property": ["The learned potential PET-OMat, relaxations of a supercell with an antisite pair, 2 runs (66 atoms): 62 s (19 defect positions) and 89 s (15 defect positions) on 16 vCPUs (AMD EPYC).", "Our DFT code, r²SCAN relaxation in a fixed cell, 45 runs (66 atoms, 3×3×3 k-mesh, spin-polarised): from 1.8 min (13 steps) to 23 min (22 steps) on 16 vCPUs, summing to 6.1 h.", "Our DFT code, r²SCAN single point, 56 runs: from 44 s (22 atoms, 81 k-points, spin-polarised) to 8.9 min (66 atoms, 3×3×3 k-mesh, spin-polarised) on 16 vCPUs, summing to 2.8 h.", "Together these used 143 vCPU-hours.", "Its runs, timed or not, include those on the perfect crystal."]}}